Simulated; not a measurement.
{"formula": "Sr2Rh4Sn3Sb", "space_group": "P-4m2", "property": "orbital make-up of the electronic states", "method": {"name": "r²SCAN, with Löwdin's projections of the states", "program": "our DFT code", "known_error": "In our tests on 61 crystals, our DFT code and VASP agreed within 0.05 eV on a centre and 1 point on a share nine times in ten, but another choice of orbitals often changes a share by 10 to 60% of itself, and typically moves a centre by 0.1 eV, or by 0.3 for an early metal's d and 0.7 for a metal's p."}, "notes": ["Our DFT code projects the states on free atoms' orbitals, made orthogonal by Löwdin's method, and our own script averages over energy, so counts and shares are approximate.", "A shell's centre is the mean energy of the middle 80% of its filled states, over all its element's atoms, and its marks are the means around their 10% and 90% points. Its count includes its share of the bonds, so a formally empty shell has one too.", "Energies are from the Fermi level, and states are counted down to −12 eV, or −17 for Sn 5s, Sn 5p, Sb 5s and Sb 5p. A shell may have gaps between its marks, so its centre is a mean and needn't be a level. Weight in a distant band can pull a mark far out, and the centre too.", "Densities of states are of both spins, and are converged to about 5%, except beside narrow peaks and in dips. Those at the Fermi level are averaged over about 0.1 eV, so beside a steep edge they take in its tail.", "The rest of the states lies in shells that aren't named, such as most elements' outer s, or in no orbital, as between the atoms. Most metals' empty p shells aren't projected on, so their neighbours' counts and shares take in part of that weight.", "The empty d shell of Sr is projected on for the shares, and not for the counts.", "The d shell of Sr is wide enough to take in part of the neighbours' states, so its weight at the Fermi level can be too high.", "These states are calculated without spin–orbit coupling, which would split Sb 5p and Sn 5p."], "structure": {"cell": {"a": 4.571, "c": 10.619}, "sites": [["Sr", "2g", 0, 0.5, 0.2461], ["Rh", "1a", 0, 0, 0], ["Rh", "1b", 0.5, 0.5, 0], ["Rh", "2g", 0, 0.5, 0.6256], ["Sn", "1c", 0.5, 0.5, 0.5], ["Sn", "2g", 0, 0.5, 0.8747], ["Sb", "1d", 0, 0, 0.5]], "relaxed_in": "r²SCAN", "starting_structure": "a calculated one from the Alexandria database"}, "values": {"filled_shells": {"Rh 4d": {"electrons_per_atom": 8.6, "centre_eV": -2.42, "lower_mark_eV": -4.1, "upper_mark_eV": -1.2}, "Sn 5s": {"electrons_per_atom": 1.5, "centre_eV": -7.85, "lower_mark_eV": -8.9, "upper_mark_eV": -3.7}, "Sn 5p": {"electrons_per_atom": 2.8, "centre_eV": -3.05, "lower_mark_eV": -5.0, "upper_mark_eV": -0.7}, "Sb 5s": {"electrons_per_atom": 1.6, "centre_eV": -10.06, "lower_mark_eV": -11.2, "upper_mark_eV": -4.8}, "Sb 5p": {"electrons_per_atom": 3.5, "centre_eV": -3.64, "lower_mark_eV": -6.4, "upper_mark_eV": -0.6}}, "states_at_the_fermi_level_per_eV_per_atom": 0.51, "mean_states_per_eV_per_atom_in_ranges_from_the_fermi_level": {"−1.5 to 0 eV": 0.54, "−0.3 to 0 eV": 0.45, "0 to 0.3 eV": 0.58, "0 to 1.5 eV": 0.51}, "shares_at_the_fermi_level_percent": {"Rh 4d": 39, "Sn 5p": 24, "Sr 4d": 16, "Sb 5p": 10, "Sn 5s": 3, "Sb 5s": 1, "the rest": 7}, "states_at_the_fermi_level_per_eV_per_atom_of_its_element": {"Sr 4d": 0.41, "Rh 4d": 0.5, "Sn 5s": 0.052, "Sn 5p": 0.41, "Sb 5s": 0.027, "Sb 5p": 0.49}}, "ground_state": {"method": "r²SCAN", "program": "our DFT code", "energy_above_hull_meV_per_atom": 17, "magnetic_order": "none"}, "notes_on_the_results": {"notes": ["Within 1.5 eV of the Fermi level the density of states, per eV and atom and averaged over about 0.1 eV, is highest (1.07) at the lower end of that range. Within 1.5 eV of the Fermi level it is lowest (0.39) at the upper end of that range."]}, "run_times": {"this_property": ["Our DFT code, r²SCAN single point with density of states, 2 runs (10 atoms, 256 k-points, 1,575-point k-mesh for the density of states): 41 to 47 s each on 16 vCPUs (AMD EPYC).", "Of these, the runs added for the analysis of the shells (methods run: r²SCAN) used 11 vCPU-minutes.", "Of these, the runs added for the analysis of the Fermi level (methods run: r²SCAN) used 13 vCPU-minutes.", "A calculation may also rest on runs that weren't added for it."]}}